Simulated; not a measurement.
{"formula": "Y2Mo3O12", "space_group": "Pba2", "property": "lattice thermal conductivity", "of": {"temperature_K": 300}, "method": {"name": "the phonons' Boltzmann equation with three-phonon, four-phonon and isotope scattering, and wave-like tunnelling between branches, on forces from r²SCAN", "program": "The DFT code, and phono3py 4.13, with our own scripts for the force constants, the four-phonon rates and the isotopes' scattering", "known_error": "In our test of r²SCAN near 300 K on 44 crystals that are bonded in three dimensions, it lay typically 13% above single crystals' measured values and 50% above polycrystals', and one in ten was off by a factor of 2. Our first tests had four-phonon rates from the quartic constants alone. With this record's method, on r²SCAN's or r²SCAN+rVV10's forces from the DFT code, 68 crystals' conductivities near 300 K lay a median of 12% above their measured values, and missed them by a factor of 1.3 on average. Most of those have no molecular ion."}, "notes": ["The conductivity is a mean over directions, for the perfect lattice as it is at 0 K, whether or not that survives to this temperature.", "The force constants were fitted to the forces in 70 randomly displaced supercells, with Born charges found by perturbation theory with r²SCAN.", "The strongest bonds set the cubic forces' share, which says little of a loosely held atom.", "The carriers' medians are weighted by the heat that each mode carries, and that of the free path needn't be the product of the other two. These medians follow whichever modes still carry the heat, so more scattering can raise them.", "Branches are counted from the lowest at each wavevector.", "The phonons' mesh has 75 wavevectors, and a listed mode's share of the heat is that of all its equivalent wavevectors together. The modes nearest Γ also stand for the longer waves that the mesh misses, so their shares, and those of the lowest frequencies, depend on the mesh.", "Tunnelling between branches is in the conductivity, and is left out of the shares of the heat and of the medians.", "An element's sites are numbered in the order in which the structure lists them.", "Wavevectors q are in the reciprocal axes of the conventional cell.", "The remaining notes are on the crystal's structure and ground state.", "A real form can lie above another if it is made at high pressure or temperature. DFT can also misrank two forms, as r²SCAN puts rutile above anatase, and hcp Co above bcc.", "In a wide-gap oxide of Ti, V, Nb, Ta, Mo or W, the gap in r²SCAN is typically 0 to 15% below the measured edge of absorption, by our tests."], "caution": "The crystal's structure or ground state is in some doubt; see the notes after the results.", "values": {"conductivity_W_per_m_K": 1.2, "conductivity_by_axis_W_per_m_K": {"a": 1.2, "b": 1.3, "c": 1.1}, "isotopically_pure_conductivity_W_per_m_K": 1.2, "conductivity_in_100_nm_grains_W_per_m_K": 1.0, "conductivity_by_axis_within_one_100_nm_grain_W_per_m_K": {"a": 1.0, "b": 1.1, "c": 0.96}, "frequency_below_which_heat_is_carried_in_100_nm_grains_cm-1": {"50%": 38, "90%": 236}, "percent_of_heat_by_the_lowest_three_branches_in_100_nm_grains": 61, "lattice_thermal_diffusivity_mm2_per_s": 0.64, "isochoric_heat_capacity_MJ_per_m3_K": 1.86, "heat_carriers": {"median_free_path_nm": null, "median_speed_km_per_s": 2.4, "median_lifetime_ps": null, "percent_of_heat_capacity_that_carries_half_the_heat": null}, "frequency_below_which_heat_is_carried_cm-1": {"50%": 33, "90%": 174}, "percent_of_heat_by_frequency_cm-1": {"0 to 50": 71, "50 to 100": 14, "100 to 150": 4, "150 to 200": 2, "200 to 250": 2, "250 to 300": 1, "300 to 350": 2, "over 350": 4}, "percent_of_heat_by_branch": {"1": 34, "2": 31, "3": 5, "4": 1, "5": 2, "6": 1, "7 to 204": 25}, "modes_that_carry_the_most_heat": [{"branch": 1, "at": "q = (1/5, 0, 0)", "equivalent_wavevectors": 2, "frequency_cm-1": 18, "speed_km_per_s": 2.8, "lifetime_ps": null, "percent_of_heat": null}, {"branch": 1, "at": "q = (0, 1/5, 0)", "equivalent_wavevectors": 2, "frequency_cm-1": 18, "speed_km_per_s": 2.8, "lifetime_ps": null, "percent_of_heat": null}, {"branch": 2, "at": "q = (1/5, 1/5, 0)", "equivalent_wavevectors": 4, "frequency_cm-1": 26, "speed_km_per_s": 2.6, "lifetime_ps": null, "percent_of_heat": null}, {"branch": 1, "at": "q = (1/5, 1/5, 0)", "equivalent_wavevectors": 4, "frequency_cm-1": 25, "speed_km_per_s": 2.5, "lifetime_ps": null, "percent_of_heat": null}, {"branch": 2, "at": "q = (0, 1/5, 0)", "equivalent_wavevectors": 2, "frequency_cm-1": 19, "speed_km_per_s": 2.8, "lifetime_ps": null, "percent_of_heat": null}, {"branch": 2, "at": "q = (1/5, 0, 0)", "equivalent_wavevectors": 2, "frequency_cm-1": 19, "speed_km_per_s": 2.8, "lifetime_ps": null, "percent_of_heat": null}, {"branch": 1, "at": "q = (0, 0, 1/3)", "equivalent_wavevectors": 2, "frequency_cm-1": 28, "speed_km_per_s": 2.4, "lifetime_ps": null, "percent_of_heat": null}, {"branch": 2, "at": "q = (0, 0, 1/3)", "equivalent_wavevectors": 2, "frequency_cm-1": 28, "speed_km_per_s": 2.4, "lifetime_ps": null, "percent_of_heat": null}], "heat_capacity_weighted_anharmonic_linewidth_percent_of_frequency": 3.6, "cubic_forces_at_classical_thermal_displacements_percent_of_harmonic": 14, "four_phonon_percent_of_heat_carrying_phonons_scattering": 7, "tunnelling_percent_of_conductivity": 46}, "structure": {"cell": {"a": 10.319, "b": 10.353, "c": 10.601}, "sites": [["Y", "4c", 0.0067, 0.1876, 0], ["Y", "4c", 0.1878, 0.5038, 0.4744], ["Mo", "4c", 0.0026, 0.7937, 0.38], ["Mo", "4c", 0.205, 0.5119, 0.0936], ["Mo", "4c", 0.2422, 0.7563, 0.7368], ["O", "4c", 0.0065, 0.3726, 0.4284], ["O", "4c", 0.0224, 0.1951, 0.2166], ["O", "4c", 0.1188, 0.1168, 0.4566], ["O", "4c", 0.1141, 0.3854, 0.0278], ["O", "4c", 0.122, 0.8291, 0.8306], ["O", "4c", 0.1279, 0.9945, 0.0476], ["O", "4c", 0.1446, 0.1807, 0.837], ["O", "4c", 0.1546, 0.665, 0.0419], ["O", "4c", 0.1589, 0.8475, 0.4185], ["O", "4c", 0.1695, 0.6421, 0.6363], ["O", "4c", 0.1823, 0.3746, 0.6427], ["O", "4c", 0.1921, 0.5105, 0.2583]], "relaxed_in": "r²SCAN", "starting_structure": "a measured one from the Crystallography Open Database"}, "ground_state": {"method": "r²SCAN", "program": "dft", "energy_above_hull_meV_per_atom": 7, "magnetic_order": "none"}, "notes_on_the_results": {"notes": ["The isotopes' scattering is by Tamura's formula, with each atom's density of modes from our own sum over 4,901 wavevectors, in place of phono3py's widths.", "The four-phonon rates are our own sum of the golden rule. Beside the quartic constants, their amplitude has the cubic ones in second order, which cancel much of the quartic term where stiff bonds swing.", "Resonances, which the three-phonon rates already count, are subtracted from the four-phonon ones, and a rate that then falls below zero is set to zero.", "The conductivity may not be converged, since the mesh of phonons has only 75 wavevectors.", "In a piezoelectric crystal single modes' lifetimes are sensitive to the dynamical quadrupoles, which are left out. So the listed modes have no lifetimes or shares of the heat, and only the speed is given for the carriers.", "The conductivity would be 4% higher without four-phonon scattering, and unchanged in the relaxation-time approximation.", "Our own correction for the longest sound waves, which phono3py's mesh samples poorly, gives 10% of the conductivity.", "The grains' walls are taken to scatter every phonon. The conductivity in grains includes 0.54 W/(m K) of tunnelling, which was calculated again with the walls' scattering added to the modes' widths. The values by axis within one grain include tunnelling.", "Tunnelling isn't calculated again for the mean values without four-phonon scattering and with one isotope of each element, but is held at 0.54 W/(m K).", "By the fitted force constants, the lowest optical mode at Γ is 44 cm⁻¹, with 70% of its kinetic energy on O (17% on O12 and 14% on O4), 18% on Mo (12% on Mo1) and 12% on Y (10% on Y1); and the lowest mode of the waves that double the cell, at q = (0, 0, 1/2), is 36 cm⁻¹, with 38% of its kinetic energy on O, 35% on Mo (19% on Mo2) and 27% on Y (14% on Y1 and 13% on Y2). Under 40 cm⁻¹ the fit can be off by tens of cm⁻¹, and can hide a weak instability. A mode can be low because its atoms are heavy, so these shares needn't show which atom is held most loosely.", "A separate calculation of its harmonic spectrum, by frozen waves, found no imaginary mode at its own wavevectors.", "The remaining notes are on the crystal's structure and ground state.", "The crystal lies 7 meV per atom above another structure of this formula, one built by analogy with a form of Sm₂Mo₃O₁₂, in space group C2/c."]}, "run_times": {"this_property": ["Drawing of randomly displaced supercells: 12 s on 4 vCPUs (Intel Xeon).", "r²SCAN single point, 74 runs: from 12 s (204 atoms, 1 k-point) to 5.0 min (340 atoms, 4 k-points) on 16 vCPUs, summing to 82 min.", "r²SCAN DFPT permittivity and Born charges with their ground state (68 atoms, 3×3×3 k-mesh, further k-points of its own for the field's response): 4.9 min on 16 vCPUs (Intel Xeon).", "phono3py and our own script, phonon Boltzmann transport with three-phonon scattering and randomly sampled four-phonon processes, after a fit of force constants to given forces (68 atoms, 75 three-phonon q-points): 27 min on 60 vCPUs (AMD EPYC).", "Together these used 50 vCPU-hours."]}}